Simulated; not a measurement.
{"formula": "AgBi3O6", "space_group": "Cmc2_1", "property": "electric field gradients and quadrupole couplings", "method": {"name": "r²SCAN", "program": "dft", "known_error": "In our tests on 74 crystals, 83 quadrupole couplings of various elements lay typically 10% from the measured ones, and within 25% four times in five, though small ones can be far off."}, "notes": ["The gradients are for atoms at rest. Vzz is the tensor's principal value of largest size. A coupling is the size of eQVzz/h, for the isotope's tabulated quadrupole moment Q (Stone, IAEA, INDC(NDS)-0833, 2021, and for Bi arXiv:2503.19488). A site's number counts its element's sites in the structure's order. The gradients are calculated with harder PAW data than usual, which can change the gradients at elements other than Bi by about a tenth.", "Spin–orbit coupling is left out, which can move the gradients at and beside Bi. In our tests it moved some heavy elements' by next to nothing, and Bi's in Bi₂Se₃ by over half.", "The remaining notes are on the crystal's structure and ground state.", "r²SCAN puts Cu's and Ag's filled d levels too high, so such a compound's gap is typically 0.8 to 1.5 eV too narrow, and can close."], "caution": "Some of these results are doubtful; see the notes after them.", "values": {"sites": {"Ag": {"Vzz_1e21_V_per_m2": 5.79, "asymmetry": 0.13}, "Bi1": {"Vzz_1e21_V_per_m2": -6.03, "asymmetry": 0.7, "Vzz_axis": "at 16° to its shortest bond (to O)", "isotope": "209Bi", "quadrupole_coupling_size_MHz": 61.5, "highest_NQR_line_MHz": 9.83}, "Bi2": {"Vzz_1e21_V_per_m2": -20.5, "asymmetry": 0.59, "Vzz_axis": "towards a neighbouring O", "isotope": "209Bi", "quadrupole_coupling_size_MHz": 209, "highest_NQR_line_MHz": 33.8}, "O1": {"Vzz_1e21_V_per_m2": 11.6, "asymmetry": 0.17, "isotope": "17O", "quadrupole_coupling_size_MHz": 7.2, "highest_NQR_line_MHz": 2.15}, "O2": {"Vzz_1e21_V_per_m2": 9.97, "asymmetry": 0.17, "isotope": "17O", "quadrupole_coupling_size_MHz": 6.17, "highest_NQR_line_MHz": 1.84}, "O3": {"Vzz_1e21_V_per_m2": -7.46, "asymmetry": 0.84, "isotope": "17O", "quadrupole_coupling_size_MHz": 4.62, "highest_NQR_line_MHz": 1.25}, "O4": {"Vzz_1e21_V_per_m2": -3.55, "asymmetry": 0.84, "isotope": "17O", "quadrupole_coupling_size_MHz": 2.2, "highest_NQR_line_MHz": 0.597}}}, "structure": {"cell": {"a": 9.462, "b": 11.15, "c": 5.656}, "sites": [["Ag", "4a", 0, 0.1433, 0], ["Bi", "4a", 0, 0.3994, 0.4588], ["Bi", "8b", 0.1955, 0.1214, 0.5056], ["O", "4a", 0, 0.0252, 0.2909], ["O", "4a", 0, 0.2313, 0.6679], ["O", "8b", 0.1404, 0.4698, 0.7422], ["O", "8b", 0.1585, 0.2667, 0.2484]], "relaxed_in": "r²SCAN", "starting_structure": "a calculated one from the Alexandria database"}, "ground_state": {"method": "r²SCAN", "program": "dft", "energy_above_hull_meV_per_atom": 94, "magnetic_order": "none"}, "notes_on_the_results": {"notes": ["By Löwdin's projections, Bi1's p orbital along the axis of Vzz holds 0.55 electrons, and the two across it 0.55 each on average; Bi2's p orbital along the axis of Vzz holds 0.58 electrons, and the two across it 0.54 each on average. These counts move charge from anions to cations, so they compare only between sites with like neighbours, and to about 0.03 electron. In our tests an imbalance of under 0.2 electron followed the gradient poorly.", "At Ag, O1, O2, O3 and O4, a coarser mesh of k-points may change the gradient by up to a quarter, or by 0.04 × 10²¹ V/m² where it is small.", "Where the asymmetry is near 1, Vzz's sign and axis say little.", "The remaining notes are on the crystal's structure and ground state.", "Another structure of this formula, one from Alexandria in space group P2_1/c, lies 56 meV per atom below the crystal."]}, "run_times": {"this_property": ["r²SCAN single point with electric field gradients, 2 runs (20 atoms, 800 eV cutoff): 73 s (336 k-points) and 1.9 min (686 k-points) on 16 vCPUs (Intel Xeon).", "r²SCAN single point (20 atoms, 336 k-points): 25 s on 16 vCPUs (AMD EPYC).", "Together these used 56 vCPU-minutes."]}}